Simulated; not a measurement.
{"formula": "NbAu2", "space_group": "P6/mmm", "property": "relaxed structure and ground state", "method": {"name": "rVV10", "program": "VASP 6.6.1", "in_general": "The crystal is relaxed with density functional theory in VASP, a plane-wave PAW code, using rVV10, a nonlocal van der Waals functional, with spin. DFT starts from a learned potential's guess (PET-MAD or PET-OMat) where that lies near the starting structure, and from the starting structure too where the guess goes far. A few collinear magnetic orders are tried wherever a moment survives, and the relaxation keeps the starting symmetry unless such an order lowers it. All this is at 0 K, for perfectly ordered crystals, without zero-point energy, spin–orbit coupling or a Hubbard U. VASP gives the energies, forces and stresses, and our own optimiser moves the atoms and the cell, with the stress corrected for the finite cutoff."}, "values": {"volume_Å3_per_atom": 18.07, "density_g_per_cm3": 14.91, "formation_energy_eV_per_atom": -0.109, "band_gap_eV": 0.0, "magnetic_order": "none"}, "structure": {"cell": {"a": 4.735, "c": 2.792}, "sites": [["Nb", "1a", 0, 0, 0], ["Au", "2d", "1/3", "2/3", 0.5]], "relaxed_in": "rVV10", "starting_structure": "a measured one from the Crystallography Open Database", "before_relaxation": {"space_group": "P6/mmm", "cell": {"a": 4.61, "c": 2.72}, "sites": [["Nb", "1a", 0, 0, 0], ["Au", "2d", "1/3", "2/3", 0.5]]}}, "measured": ["Measured at an unlisted temperature: a = 4.610 Å and c = 2.720 Å (Naturwissenschaften 47, 512, 1960; COD 1510446). The relaxed volume is 8.3% larger."], "notes_on_the_results": {"notes": ["Relaxed NbAu₂: space group P6/mmm, 3 atoms in the primitive cell, 18.07 Å³ per atom, 14.91 g/cm³", "Neighbours: Nb has 2 Nb at 2.79 Å and 12 Au at 3.07 Å. Au has 5 Au (3 at 2.73 and 2 at 2.79 Å) and 6 Nb at 3.07 Å.", "Formation energy: −0.109 eV per atom, from bcc Nb (space group Im-3m) and fcc Au (space group Fm-3m).", "Magnetism: no moments. No lower state came from starting with parallel spins.", "Band gap (rVV10): none, so it is a metal. The density of states at the Fermi level, averaged over about 0.1 eV, is 0.31 per eV per atom."]}, "run_times": {"this_calculation": ["VASP, rVV10 single point, 3 runs (3 atoms, light settings): from 22 s (539 k-points) to 31 s (539 k-points, spin-polarised) on 16 vCPUs, summing to 80 s.", "The learned potential PET-OMat, finite-difference Hessian to precondition DFT's relaxation, 2 runs (3 atoms): 8 to 9 s each on 4 vCPUs (AMD EPYC).", "VASP, rVV10 relaxation, 2 runs (3 atoms, 4 steps): 90 s (539 k-points) and 3.1 min (2,299 k-points) on 16 vCPUs (Intel Xeon).", "VASP, rVV10 single point with band energies (3 atoms, 1,134 k-points, bands at 184 k-points): 74 s on 16 vCPUs (AMD EPYC).", "Together these used 1.9 vCPU-hours."]}}